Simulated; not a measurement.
{"series": "Guests put into the same voids of amorphous Cu₅₀Ta₅₀, in which only the guest changes", "guest": "Na", "host": "amorphous Cu₅₀Ta₅₀", "what": "One extra Na atom, put in turn into each cell's roomiest void and the roomiest that lies 4.5 Å or more from that, and the lowest way that was found out of the place in which it comes to rest. That can be the site of a host atom, which it has pushed away. These are single hops, often uphill or with neighbours moving too, and not a path across the film.", "method": "Plane-wave PAW DFT in our DFT code, in neutral cells at the host's own lattice, with a Gaussian smearing of 0.1 eV and no vibrational terms. r²SCAN relaxed the atoms to about 0.025 eV/Å, and ran climbing-image elastic bands to 0.06, at the one k-point (¼, ¼, ¼) and without the program's default test that a top has only one unstable direction. Its energies are single points with a search for lower electronic states, on a shifted 2×2×2 mesh, with a smooth cutoff centred on 510 eV, and are extrapolated to no smearing. PBEsol and RPBE have the same structures, scaled to the host's volume in that functional, with no relaxation or search of their own, so a very low barrier can come out negative. They start from r²SCAN's state, or for a foreign guest from V to Ni afresh, with a moment on it.", "search": "The learned potential PET-MAD-S 1.6 let the guest fall, up to six times, to any lower state that it found within 2 Å or behind a barrier under 0.3 eV. It then pulled it in up to 16 directions until it rested in a well 2 Å or more away, and relaxed up to six of those paths. r²SCAN ran up to four of the lowest. From r²SCAN's start, another learned potential then made bands to up to 32 points around the guest, and r²SCAN ran up to three of the lowest. Where r²SCAN met a lower start, both searches proposed again from there, for up to six rounds in all. r²SCAN's lowest band from the last start that moves the guest 1.8 Å or more is given, with any that ends in a well preferred.", "definitions": "The solution energy is the cell's with the guest, less the host's and that of an atom of the guest's element. Where the host relaxed to a lower state once the guest was taken out, that state is the reference (host_settled_by_eV). The barrier is the path's top over its start, and the top over the element is the sum of those two. Any settling of the glass along the path counts in its top and end. An element's reference is its crystal, relaxed in each functional: body-centred cubic Na. A rate is (kT/h) exp(−barrier/kT), with that prefactor assumed, for a guest that is already at the start. It ignores the hop back, and so is no rate of diffusion. Neighbours lie within 0.45 Å of the sum of the two covalent radii. Charges and volumes are Bader's, and are null where the program warned of unstable basins at or beside the guest, and for Be, whose charges proved erratic. Moments are Hirshfeld's, and in a host that is otherwise no magnet a small one on the cell alone may be an artefact. atoms_near lists those within 3.6 Å of the guest, by their x, y and z from it in Å. band is at the one k-point, and gives each image's distance of the guest from its start in Å, and its energy in eV. Of the other bands, an unfinished one was usually stopped as too high, so its top is no saddle, and one to no well ends under 0.05 eV below its top. band's_warnings are the program's own codes. estimated_change_at_a_relaxed_volume_eV comes from the pressures and the bulk modulus, and isn't included in any value.", "lab_check": "This missed its check. In 16 scored cases in glasses of metals alone, the main method's mean barrier was on average 48% from the measured activation energy of diffusion (Hahn et al., 1987; Dörner and Mehrer, 1991; Sharma et al., 1994; Faupel et al., 2003; Rigoni et al., 2024), and too low in all, where our mark was 20%. So these single hops' barriers and rates shouldn't be taken for those of long-range diffusion. Changes between guests in one glass were off by a mean of 0.18 eV, or 65% of their measured size, and 8 of the 8 over 0.3 eV had the right sign. Ag's mean barrier in CuZr was 32% over a doubtful measurement that we had set aside beforehand. No solution energy was checked.", "known_errors": "Sites differ, so in nitrides and carbides a case's mean solution energy has a standard error of about 0.24 eV (34% of its typical size), and its mean barrier one of 0.23 eV (18%). In other hosts those are 0.16 eV (26%) and 0.18 eV (16%). A missed path leaves a barrier too high, and a missed site leaves a solution energy too high and usually its barrier too low. A settling of the glass that no run exposed counts as binding, and leaves a solution energy too low. The later rounds of the search lowered the first round's top by over 0.1 eV in 161 of 791 voids. In 5% of hops the motion across the top is chiefly the host's, so the barrier of the guest's own step may differ. In 15 cases, a search twice as hard from another seed moved 90 solution energies by a mean of 0.24 eV (31% of their mean size): 22 down and 14 up by over 0.1 eV, and at worst by 2.0. It moved 88 barriers by a mean of 0.29 eV (22% of their mean size): 22 down and 24 up by over 0.1 eV, and at worst by 2.5. It moved those 15 cases' mean barriers by a mean of 0.16 eV (12% of their mean size). Going from the one k-point to the mesh moved 1309 barriers of voids and vacancies by a mean of 0.05 eV (5% of their mean size), and a 3×3×3 mesh then moved 16 voids' barriers by a mean of 0.02 eV (1% of their mean size). VASP's r²SCAN, on the same structures, differed from 23 barriers by a mean of 0.005 eV (0.5% of their mean size). The test of a top's order left 13 voids' barriers unchanged, 12 of them in metallic glasses. Three more, in trial cells of nitrides, gave no comparison, as the repeat found a lower start. No larger cell was tried.", "the_host": {"cells": "3 periodic cells with no surface, chosen from four or five for a low energy and no strong Bragg peak, though so small a cell can be partly ordered or demixed. Learned potentials quenched them from the melt (NEP89, under 1 GPa, at about 2 K/ps; PET-MAD-S 1.6 at about 50 K/ps). The learned PET-MAD-S 1.6 annealed each briefly and kept whichever of 550 or more local disturbances, swaps of unlike atoms among them, lowered it, and r²SCAN relaxed it to about zero stress. Such a glass can still settle further, and a deposited film can be more porous, less pure or crystalline.", "atoms_in_a_cell": {"Cu": 50, "Ta": 50}, "in_r²SCAN_without_spin": {"density_g_cm3": 13.54, "one_cell's_rough_bulk_modulus_GPa": 190, "states_at_the_Fermi_level_per_eV_and_atom": 0.66}}, "over_the_voids": {"solution_energy_eV": {"count": 6, "mean": {"r²SCAN": 2.41, "PBEsol": 2.51, "RPBE": 2.4}, "r²SCAN's_range": [1.58, 3.31], "r²SCAN's_standard_error": 0.28, "methods'_agreement_beyond_0.05_eV": {"on_each_member's_sign": {"agree": 6, "disagree": 0}, "on_each_pair's_order": {"agree": 14, "disagree": 0, "too_close_to_tell": 1}}}, "barrier_eV": {"count": 6, "mean": {"r²SCAN": 1.18, "PBEsol": 1.16, "RPBE": 0.99}, "r²SCAN's_range": [0.62, 1.67], "r²SCAN's_standard_error": 0.14, "methods'_agreement_beyond_0.05_eV": {"on_each_member's_sign": {"agree": 6, "disagree": 0}, "on_each_pair's_order": {"agree": 10, "disagree": 2, "too_close_to_tell": 3}}}, "top_over_the_element_eV": {"count": 6, "mean": {"r²SCAN": 3.58, "PBEsol": 3.67, "RPBE": 3.39}, "r²SCAN's_range": [2.81, 4.84], "r²SCAN's_standard_error": 0.35, "methods'_agreement_beyond_0.05_eV": {"on_each_member's_sign": {"agree": 6, "disagree": 0}, "on_each_pair's_order": {"agree": 14, "disagree": 0, "too_close_to_tell": 1}}}}, "voids": [{"cell": 1, "took_the_site_of_a_host_atom": "Cu", "solution_energy_eV": {"r²SCAN": 3.17, "PBEsol": 3.31, "RPBE": 3.05}, "barrier_eV": {"r²SCAN": 1.67, "PBEsol": 1.65, "RPBE": 1.41}, "top_over_the_element_eV": {"r²SCAN": 4.84, "PBEsol": 4.95, "RPBE": 4.46}, "end_over_start_eV": {"r²SCAN": -0.14, "PBEsol": -0.13, "RPBE": -0.13}, "log10_of_the_hop's_rate_per_s": {"100 °C": {"r²SCAN": -9.7, "PBEsol": -9.3, "RPBE": -6.1, "spread": 3.6}, "400 °C": {"r²SCAN": 0.6, "PBEsol": 0.8, "RPBE": 2.6, "spread": 2.0}}, "in_r²SCAN": {"start's_distance_from_the_void_Å": 1.7, "at_the_start": {"neighbours": {"Cu": {"count": 7, "shortest_Å": 2.51, "mean_Å": 2.68}, "Ta": {"count": 7, "shortest_Å": 2.96, "mean_Å": 3.15}}, "charge_e": 0.73, "volume_Å³": 6.9, "moment_μB": 0.0, "atoms_near": "Cu -1.22 -2.18 -0.21; Cu 0.24 0.97 -2.38; Cu 0.99 -0.51 2.34; Cu 2.23 0.40 -1.43; Cu -1.62 1.76 -1.30; Cu 2.36 1.07 0.87; Ta -2.20 -0.03 1.98; Cu -1.64 2.31 0.92; Ta 2.41 -1.81 0.03; Ta 0.71 2.94 -0.34; Ta -2.97 -0.27 -0.78; Ta 0.65 2.00 2.47; Ta 0.14 -2.12 -2.54; Ta -0.65 -2.50 2.22; Cu -1.58 -0.30 -3.07"}, "host_atoms_displaced_over_1_Å_at_the_start": {"Cu": 1}, "rise_in_the_cell's_pressure_on_insertion_GPa": 2.91, "estimated_change_at_a_relaxed_volume_eV": {"solution_energy": -0.21, "barrier": -0.04}, "at_the_top": {"neighbours": {"Cu": {"count": 8, "shortest_Å": 2.22, "mean_Å": 2.71}, "Ta": {"count": 5, "shortest_Å": 2.54, "mean_Å": 3.17}}, "charge_e": 0.71, "volume_Å³": 6.5, "moment_μB": 0.0, "atoms_near": "Cu -1.08 1.93 -0.10; Cu -1.94 -1.22 0.32; Cu 1.19 1.87 -1.19; Ta 2.32 -0.82 0.64; Cu 0.25 -2.50 0.70; Cu 0.48 0.46 2.58; Ta -0.55 -1.28 -2.43; Cu 1.82 1.99 1.14; Cu 2.09 -0.43 -2.16; Ta -1.15 -1.49 2.76; Cu -1.88 1.07 -2.56; Ta -2.56 1.02 2.27; Ta -3.46 0.89 -0.39"}, "moving_most_across_the_top": "Cu, 2.2 Å from the guest", "at_the_end": {"neighbours": {"Cu": {"count": 7, "shortest_Å": 2.5, "mean_Å": 2.67}, "Ta": {"count": 6, "shortest_Å": 2.81, "mean_Å": 3.06}}, "charge_e": 0.72, "volume_Å³": 6.8, "moment_μB": 0.0}, "jump_Å": 3.68, "neighbours_left_behind": 11, "other_atoms_that_moved_over_1_Å": ["Cu 2.9", "Cu 2.1", "Cu 1.5", "Cu 1.3", "Ta 1.3", "Cu 1.2"], "band": [[0.0, 0.0], [0.3, 0.39], [1.2, 1.64], [1.6, 0.41], [1.7, 0.56], [1.7, 0.85], [2.2, 0.59], [2.7, 0.41], [3.0, 0.61], [3.3, 0.42], [3.7, -0.12]], "other_bands'_tops_eV": ["1.73", "2.17 (unfinished)", "2.60 (unfinished)", "2.67 (unfinished)", "2.69 (unfinished)"], "moved_with_spin": false, "rise_in_the_cell's_pressure_from_start_to_top_GPa": 0.25}}, {"cell": 1, "doubts": ["Some of these results are doubtful; see the notes after them."], "solution_energy_eV": {"r²SCAN": 3.31, "PBEsol": 3.33, "RPBE": 3.2}, "barrier_eV": {"r²SCAN": 1.16, "PBEsol": 1.07, "RPBE": 1.03}, "top_over_the_element_eV": {"r²SCAN": 4.47, "PBEsol": 4.41, "RPBE": 4.23}, "end_over_start_eV": {"r²SCAN": 1.14, "PBEsol": 1.07, "RPBE": 1.05}, "log10_of_the_hop's_rate_per_s": {"100 °C": {"r²SCAN": -2.7, "PBEsol": -1.6, "RPBE": -1.0, "spread": 1.7}, "400 °C": {"r²SCAN": 4.5, "PBEsol": 5.1, "RPBE": 5.4, "spread": 0.9}}, "in_r²SCAN": {"start's_distance_from_the_void_Å": 0.8, "at_the_start": {"neighbours": {"Cu": {"count": 5, "shortest_Å": 2.43, "mean_Å": 2.56}, "Ta": {"count": 6, "shortest_Å": 2.55, "mean_Å": 2.89}}, "charge_e": 0.69, "volume_Å³": 6.4, "moment_μB": 0.0, "atoms_near": "Cu 0.27 2.35 -0.59; Cu -1.85 1.07 -1.18; Cu 0.74 -1.08 2.14; Ta 1.65 -1.91 -0.36; Ta -1.19 1.34 1.99; Cu 0.49 0.82 -2.54; Cu 2.34 0.98 -1.00; Ta -0.83 -1.61 -2.24; Ta -2.77 -0.89 0.55; Ta 1.81 1.38 2.01; Ta -0.71 -3.13 0.35"}, "host_atoms_displaced_over_1_Å_at_the_start": {"Ta": 1}, "rise_in_the_cell's_pressure_on_insertion_GPa": 2.37, "estimated_change_at_a_relaxed_volume_eV": {"solution_energy": -0.14, "barrier": -0.03}, "at_the_top": {"neighbours": {"Cu": {"count": 3, "shortest_Å": 2.36, "mean_Å": 2.84}, "Ta": {"count": 9, "shortest_Å": 2.49, "mean_Å": 2.94}}, "charge_e": 0.68, "volume_Å³": 6.5, "moment_μB": 0.0, "atoms_near": "Cu 1.75 0.69 1.43; Ta -2.30 0.92 -0.20; Ta 0.48 -2.24 -1.11; Ta 2.24 0.59 -1.30; Ta -1.08 0.33 2.49; Cu 0.03 -2.20 1.91; Ta -0.31 2.84 1.13; Ta 0.06 0.03 -3.13; Cu -0.91 2.47 -1.88; Ta -2.15 -1.34 -2.02; Ta -2.47 -2.03 0.64; Ta 2.58 -1.70 1.16"}, "moving_most_across_the_top": "the guest", "at_the_end": {"neighbours": {"Cu": {"count": 3, "shortest_Å": 2.45, "mean_Å": 2.79}, "Ta": {"count": 10, "shortest_Å": 2.52, "mean_Å": 3.02}}, "charge_e": 0.68, "volume_Å³": 6.5, "moment_μB": 0.0}, "jump_Å": 2.65, "neighbours_left_behind": 5, "other_atoms_that_moved_over_1_Å": ["Ta 1.4"], "band": [[0.0, 0.0], [0.5, 0.24], [1.0, 0.66], [1.5, 1.04], [2.0, 1.17], [2.4, 1.12], [2.6, 1.06]], "other_bands'_tops_eV": ["1.17", "1.36 (unfinished)", "1.39 (unfinished)", "1.40 (unfinished)", "1.61 (unfinished)"], "moved_with_spin": false, "rise_in_the_cell's_pressure_from_start_to_top_GPa": 0.21}, "notes_on_the_results": {"doubts": ["The end lies under 0.05 eV below the top, on the band or in the single points, so the guest may fall straight back."]}}, {"cell": 2, "took_the_site_of_a_host_atom": "Cu", "solution_energy_eV": {"r²SCAN": 1.93, "PBEsol": 2.05, "RPBE": 1.99}, "barrier_eV": {"r²SCAN": 1.2, "PBEsol": 1.16, "RPBE": 0.9}, "top_over_the_element_eV": {"r²SCAN": 3.13, "PBEsol": 3.21, "RPBE": 2.88}, "end_over_start_eV": {"r²SCAN": -0.23, "PBEsol": -0.22, "RPBE": -0.22}, "log10_of_the_hop's_rate_per_s": {"100 °C": {"r²SCAN": -3.3, "PBEsol": -2.8, "RPBE": 0.8, "spread": 4.1}, "400 °C": {"r²SCAN": 4.2, "PBEsol": 4.4, "RPBE": 6.4, "spread": 2.2}}, "in_r²SCAN": {"start's_distance_from_the_void_Å": 2.6, "at_the_start": {"neighbours": {"Cu": {"count": 11, "shortest_Å": 2.45, "mean_Å": 2.78}, "Ta": {"count": 4, "shortest_Å": 3.01, "mean_Å": 3.29}}, "charge_e": 0.74, "volume_Å³": 7.0, "moment_μB": 0.0, "atoms_near": "Cu 1.41 1.98 -0.32; Cu -2.34 -0.77 -0.22; Cu 1.30 -2.12 0.63; Cu -0.85 -1.45 -1.95; Cu -1.91 1.19 -1.38; Cu 0.21 -0.69 2.62; Cu 0.64 1.83 2.07; Cu -2.18 0.85 1.78; Ta 2.58 0.00 1.54; Cu -1.68 -1.82 1.75; Cu -0.24 0.39 -3.09; Cu -0.85 -3.06 -0.23; Ta 2.19 0.26 -2.33; Ta -1.21 3.02 0.53"}, "host_atoms_displaced_over_1_Å_at_the_start": {"Cu": 2}, "rise_in_the_cell's_pressure_on_insertion_GPa": 2.38, "estimated_change_at_a_relaxed_volume_eV": {"solution_energy": -0.14, "barrier": -0.08}, "at_the_top": {"neighbours": {"Cu": {"count": 12, "shortest_Å": 2.36, "mean_Å": 2.84}, "Ta": {"count": 1, "shortest_Å": 2.71, "mean_Å": 2.71}}, "charge_e": 0.74, "volume_Å³": 7.1, "moment_μB": 0.0, "atoms_near": "Cu -1.70 -0.82 -1.42; Cu -0.46 -1.61 1.96; Cu 1.09 0.36 2.32; Cu 1.61 -1.96 0.58; Cu 2.44 0.99 0.24; Ta 0.08 2.33 -1.38; Cu -0.62 -2.68 -0.30; Cu 0.17 2.50 1.38; Cu -1.50 0.69 2.34; Cu -0.51 0.46 -3.09; Cu -2.12 2.30 0.59; Cu 2.18 0.78 -2.23; Cu 1.94 -1.51 -2.08; Cu -3.46 0.18 0.68; Cu -0.11 -1.84 -3.05"}, "moving_most_across_the_top": "Cu, 2.4 Å from the guest", "at_the_end": {"neighbours": {"Cu": {"count": 13, "shortest_Å": 2.55, "mean_Å": 2.83}, "Ta": {"count": 2, "shortest_Å": 2.86, "mean_Å": 2.98}}, "charge_e": 0.75, "volume_Å³": 7.1, "moment_μB": 0.0}, "jump_Å": 2.97, "neighbours_left_behind": 8, "other_atoms_that_moved_over_1_Å": ["Cu 2.8", "Cu 2.6", "Cu 2.4"], "band": [[0.0, 0.0], [0.3, 0.2], [0.7, 0.45], [1.2, 0.56], [1.6, 0.42], [1.9, 0.53], [2.2, 0.89], [2.4, 1.3], [2.6, 0.56], [2.9, -0.02], [3.0, -0.22]], "other_bands'_tops_eV": ["1.72", "1.56 (unfinished)", "1.81 (unfinished)", "2.03 (unfinished)", "2.49 (unfinished)"], "moved_with_spin": false, "rise_in_the_cell's_pressure_from_start_to_top_GPa": 0.59}}, {"cell": 2, "took_the_site_of_a_host_atom": "Cu", "solution_energy_eV": {"r²SCAN": 2.28, "PBEsol": 2.39, "RPBE": 2.38}, "barrier_eV": {"r²SCAN": 1.13, "PBEsol": 1.15, "RPBE": 0.99}, "top_over_the_element_eV": {"r²SCAN": 3.42, "PBEsol": 3.54, "RPBE": 3.37}, "end_over_start_eV": {"r²SCAN": 0.62, "PBEsol": 0.63, "RPBE": 0.54}, "log10_of_the_hop's_rate_per_s": {"100 °C": {"r²SCAN": -2.4, "PBEsol": -2.7, "RPBE": -0.4, "spread": 2.3}, "400 °C": {"r²SCAN": 4.7, "PBEsol": 4.5, "RPBE": 5.8, "spread": 1.3}}, "in_r²SCAN": {"start's_distance_from_the_void_Å": 2.9, "at_the_start": {"neighbours": {"Cu": {"count": 8, "shortest_Å": 2.55, "mean_Å": 2.83}, "Ta": {"count": 6, "shortest_Å": 2.99, "mean_Å": 3.07}}, "charge_e": 0.73, "volume_Å³": 7.1, "moment_μB": 0.0, "atoms_near": "Cu -2.47 0.54 0.36; Cu 1.13 -0.63 -2.22; Cu 1.83 0.13 1.80; Cu -1.66 -1.71 1.28; Cu 2.11 -1.84 -0.06; Cu 1.02 1.94 -1.82; Ta -0.64 2.91 0.25; Ta -1.58 -2.06 -1.59; Ta 2.94 0.57 -0.68; Ta -1.41 0.48 -2.70; Ta -0.95 0.81 2.84; Ta 0.76 -2.02 2.24; Cu 0.04 -3.24 0.09; Cu 1.07 2.25 2.18"}, "host_atoms_displaced_over_1_Å_at_the_start": {"Cu": 1}, "rise_in_the_cell's_pressure_on_insertion_GPa": 2.42, "estimated_change_at_a_relaxed_volume_eV": {"solution_energy": -0.15, "barrier": -0.05}, "at_the_top": {"neighbours": {"Cu": {"count": 8, "shortest_Å": 2.39, "mean_Å": 2.83}, "Ta": {"count": 7, "shortest_Å": 2.79, "mean_Å": 3.21}}, "charge_e": 0.73, "volume_Å³": 7.0, "moment_μB": 0.0, "atoms_near": "Cu -1.34 1.97 -0.27; Cu -2.54 -0.52 -0.09; Cu 1.46 -2.04 -0.69; Cu 2.11 1.58 -0.27; Ta -0.35 -1.07 -2.55; Ta 2.32 -0.31 1.59; Cu -1.13 -2.57 -0.57; Cu 0.51 -2.48 1.43; Ta -0.15 -0.52 2.97; Ta 0.25 2.17 2.17; Cu -1.95 -2.06 1.71; Cu 2.02 0.56 -2.60; Ta -2.32 1.34 2.22; Cu 3.38 -0.67 -0.83; Ta -2.68 0.85 -2.24"}, "moving_most_across_the_top": "Cu, 2.7 Å from the guest", "at_the_end": {"neighbours": {"Cu": {"count": 7, "shortest_Å": 2.44, "mean_Å": 2.64}, "Ta": {"count": 6, "shortest_Å": 2.75, "mean_Å": 3.07}}, "charge_e": 0.71, "volume_Å³": 6.6, "moment_μB": 0.0}, "jump_Å": 2.42, "neighbours_left_behind": 7, "other_atoms_that_moved_over_1_Å": ["Cu 2.8", "Cu 2.4", "Cu 2.3"], "band": [[0.0, 0.0], [0.2, 0.16], [0.4, 0.6], [0.7, 1.07], [1.0, 1.05], [1.3, 1.02], [1.5, 1.06], [1.8, 1.12], [2.1, 0.87], [2.3, 0.61], [2.4, 0.56]], "other_bands'_tops_eV": ["1.12", "1.72", "1.37 (unfinished)", "1.78 (unfinished)"], "moved_with_spin": false, "rise_in_the_cell's_pressure_from_start_to_top_GPa": 0.39}}, {"cell": 3, "took_the_site_of_a_host_atom": "Ta", "solution_energy_eV": {"r²SCAN": 2.19, "PBEsol": 2.3, "RPBE": 2.15}, "barrier_eV": {"r²SCAN": 0.62, "PBEsol": 0.66, "RPBE": 0.59}, "top_over_the_element_eV": {"r²SCAN": 2.81, "PBEsol": 2.96, "RPBE": 2.73}, "end_over_start_eV": {"r²SCAN": 0.31, "PBEsol": 0.27, "RPBE": 0.25}, "log10_of_the_hop's_rate_per_s": {"100 °C": {"r²SCAN": 4.5, "PBEsol": 3.9, "RPBE": 5.0, "spread": 1.1}, "400 °C": {"r²SCAN": 8.5, "PBEsol": 8.2, "RPBE": 8.8, "spread": 0.6}}, "in_r²SCAN": {"start's_distance_from_the_void_Å": 1.9, "at_the_start": {"neighbours": {"Cu": {"count": 7, "shortest_Å": 2.38, "mean_Å": 2.84}, "Ta": {"count": 8, "shortest_Å": 2.68, "mean_Å": 3.16}}, "charge_e": 0.73, "volume_Å³": 7.1, "moment_μB": 0.0, "atoms_near": "Cu 0.17 -1.03 2.14; Ta -2.36 0.57 -1.12; Cu -0.31 2.21 -1.56; Cu -0.08 -2.76 0.35; Cu -0.23 0.02 -2.80; Ta 2.35 -0.06 -1.75; Ta 0.55 2.82 0.86; Ta 2.48 -1.55 0.70; Cu -1.49 -1.95 -1.76; Cu -2.49 -1.66 0.59; Cu -1.96 2.21 0.88; Ta 2.56 1.18 1.57; Ta 1.11 -2.35 -2.04; Ta -2.38 0.37 2.59"}, "host_atoms_displaced_over_1_Å_at_the_start": {"Cu": 2, "Ta": 1}, "rise_in_the_cell's_pressure_on_insertion_GPa": 2.57, "estimated_change_at_a_relaxed_volume_eV": {"solution_energy": -0.16, "barrier": -0.04}, "at_the_top": {"neighbours": {"Cu": {"count": 7, "shortest_Å": 2.45, "mean_Å": 2.84}, "Ta": {"count": 8, "shortest_Å": 2.62, "mean_Å": 3.37}}, "charge_e": 0.74, "volume_Å³": 7.4, "moment_μB": 0.0, "atoms_near": "Cu 0.96 -2.19 0.50; Cu 1.26 -0.06 2.14; Ta -1.48 1.92 -0.99; Cu -2.29 -0.95 1.06; Cu -0.39 -1.62 -2.13; Cu 0.69 0.74 -2.73; Ta 2.69 1.11 -0.91; Ta 2.24 -1.54 -1.88; Cu 0.77 2.89 -1.43; Ta -1.53 1.13 2.75; Cu -1.88 -2.69 -0.68; Ta -0.74 -1.69 2.95; Cu -1.19 3.13 1.32"}, "moving_most_across_the_top": "the guest", "at_the_end": {"neighbours": {"Cu": {"count": 6, "shortest_Å": 2.41, "mean_Å": 2.66}, "Ta": {"count": 8, "shortest_Å": 2.75, "mean_Å": 3.31}}, "charge_e": 0.73, "volume_Å³": 7.1, "moment_μB": 0.0}, "jump_Å": 2.01, "neighbours_left_behind": 6, "other_atoms_that_moved_over_1_Å": ["Ta 1.6", "Cu 1.5", "Cu 1.3", "Cu 1.2"], "band": [[0.0, 0.0], [0.2, 0.02], [0.5, 0.07], [0.8, 0.37], [1.2], [1.7, 0.48], [2.0, 0.37]], "other_bands'_tops_eV": ["1.32", "2.56 (unfinished)"], "moved_with_spin": false, "rise_in_the_cell's_pressure_from_start_to_top_GPa": 0.3}}, {"cell": 3, "took_the_site_of_a_host_atom": "Cu", "solution_energy_eV": {"r²SCAN": 1.58, "PBEsol": 1.7, "RPBE": 1.65}, "barrier_eV": {"r²SCAN": 1.27, "PBEsol": 1.25, "RPBE": 1.01}, "top_over_the_element_eV": {"r²SCAN": 2.84, "PBEsol": 2.95, "RPBE": 2.66}, "end_over_start_eV": {"r²SCAN": 1.01, "PBEsol": 0.97, "RPBE": 0.87}, "log10_of_the_hop's_rate_per_s": {"100 °C": {"r²SCAN": -4.2, "PBEsol": -4.0, "RPBE": -0.8, "spread": 3.4}, "400 °C": {"r²SCAN": 3.7, "PBEsol": 3.8, "RPBE": 5.6, "spread": 1.9}}, "in_r²SCAN": {"start's_distance_from_the_void_Å": 3.7, "at_the_start": {"neighbours": {"Cu": {"count": 10, "shortest_Å": 2.55, "mean_Å": 2.88}, "Ta": {"count": 5, "shortest_Å": 2.99, "mean_Å": 3.25}}, "charge_e": 0.75, "volume_Å³": 7.4, "moment_μB": 0.0, "atoms_near": "Cu -0.83 -1.93 1.45; Cu 1.50 2.05 0.46; Cu -0.25 -2.49 -0.89; Cu -0.09 0.69 -2.68; Cu -2.65 -0.34 0.96; Cu 1.57 -1.25 -2.07; Cu 1.21 -0.59 2.56; Cu 1.94 1.29 -1.76; Ta -1.79 2.34 0.53; Ta 2.91 -0.83 0.31; Ta -2.57 0.61 -1.72; Cu 0.10 2.07 2.50; Cu -1.12 -1.48 -2.88; Ta -0.19 3.03 -1.60; Cu -2.80 -1.81 -1.07"}, "host_atoms_displaced_over_1_Å_at_the_start": {"Cu": 5}, "rise_in_the_cell's_pressure_on_insertion_GPa": 2.62, "estimated_change_at_a_relaxed_volume_eV": {"solution_energy": -0.16, "barrier": -0.02}, "at_the_top": {"neighbours": {"Cu": {"count": 8, "shortest_Å": 2.47, "mean_Å": 2.71}, "Ta": {"count": 5, "shortest_Å": 2.69, "mean_Å": 3.16}}, "charge_e": 0.72, "volume_Å³": 6.8, "moment_μB": 0.0, "atoms_near": "Cu 1.01 2.12 0.75; Cu 1.51 -1.66 1.03; Cu 0.21 -0.44 -2.42; Cu 1.60 1.34 -1.61; Ta -1.67 1.73 -1.21; Ta -1.01 -1.35 2.11; Cu -0.67 -2.63 -0.30; Cu -2.35 -1.06 -0.96; Cu 2.85 0.33 0.45; Ta 1.10 0.51 2.90; Cu -2.99 0.93 0.89; Ta 2.65 -1.67 -1.45"}, "moving_most_across_the_top": "Cu, 2.5 Å from the guest", "at_the_end": {"neighbours": {"Cu": {"count": 8, "shortest_Å": 2.41, "mean_Å": 2.73}, "Ta": {"count": 7, "shortest_Å": 2.71, "mean_Å": 3.27}}, "charge_e": 0.73, "volume_Å³": 6.8, "moment_μB": 0.0}, "jump_Å": 2.21, "neighbours_left_behind": 7, "other_atoms_that_moved_over_1_Å": ["Cu 2.9", "Cu 1.5", "Cu 1.2"], "band": [[0.0, 0.0], [0.2, 0.19], [0.5, 0.36], [0.6, 0.31], [0.6, 0.47], [0.9, 0.48], [1.6, 1.14], [2.0, 1.32], [2.3, 1.25], [2.3, 1.18], [2.2, 1.1]], "other_bands'_tops_eV": ["2.81", "1.63 (unfinished)", "2.10 (unfinished)"], "moved_with_spin": false, "rise_in_the_cell's_pressure_from_start_to_top_GPa": 0.12}}], "run_times": ["a search for paths on the learned potential PET-MAD-S 1.6 (101 atoms): 2,784 s on 16 vCPUs (Intel Xeon).", "r²SCAN relaxations and elastic bands in our DFT code, for a guest in a void, 13 runs (101 atoms): 39 to 116 s each on one H100.", "searches for saddles and their ends with a learned potential, and not DFT, 6 runs (101 atoms): 57 to 115 s each on one shared H100.", "searches for lower electronic states, and single points in r²SCAN, PBEsol and RPBE, in our DFT code, 7 runs (100 to 101 atoms): 58 to 200 s each on one H100.", "a search for paths on the learned potential PET-MAD-S 1.6 (101 atoms): 2,884 s on 4 vCPUs (AMD EPYC).", "r²SCAN relaxation of an element's crystal in our DFT code (1 atoms): 8 s on 8 vCPUs (AMD EPYC).", "PBEsol relaxation of an element's crystal in our DFT code (1 atoms): 6 s on 8 vCPUs (AMD EPYC).", "RPBE relaxation of an element's crystal in our DFT code (1 atoms): 7 s on 8 vCPUs (AMD EPYC).", "searches for lower electronic states, and single points in r²SCAN, PBEsol and RPBE, in our DFT code, 2 runs (100 atoms): 49 to 52 s each on one H200."]}